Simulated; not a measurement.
{"formula": "CsRhS2", "space_group": "R-3m", "property": "effective masses", "method": {"name": "r²SCAN without spin–orbit coupling or phonons, as the bare bands' conductivity masses, averaged over each edge's carriers at 300 K", "program": "The DFT code and BoltzTraP2 26.3.1", "known_error": "We have no test on the edges of a gap that may lie between d levels, whose masses depend strongly on the functional."}, "notes": ["A carrier's mass is the harmonic mean over directions.", "The distance to the next band is the least at one k-point, among the states within 0.1 eV of the edge.", "Coordinates of k are in the reciprocal axes of the conventional cell.", "The remaining notes are on the crystal's structure and ground state.", "The gap in r²SCAN is typically 20 to 30% too narrow, by our tests."], "caution": "Some of these results are doubtful; see the notes after them.", "values": {"electron_mass_mₑ": 0.48, "electron_masses_by_direction_mₑ": {"in the ab plane": 0.42, "along c": 0.7}, "electron_density_of_states_mass_mₑ": 1.7, "effective_density_of_conduction_states_at_300_K_per_cm3": 5.5e+19, "conduction_bottom_at": "near k = (0.24, 0, 0.76)", "distance_to_the_next_conduction_band_eV": 0.76, "hole_mass_mₑ": 1.2, "hole_masses_by_direction_mₑ": {"in the ab plane": 0.98, "along c": 2.5}, "hole_density_of_states_mass_mₑ": 4.7, "effective_density_of_valence_states_at_300_K_per_cm3": 2.5e+20, "valence_top_at": "near k = (0.12, 0.01, 1.22)", "distance_to_the_next_valence_band_eV": 0.45}, "structure": {"cell": {"a": 3.746, "c": 22.156}, "sites": [["Cs", "3a", 0, 0, 0], ["Rh", "3b", 0, 0, 0.5], ["S", "6c", 0, 0, 0.2168]], "relaxed_in": "r²SCAN", "starting_structure": "a calculated one, made by putting other elements into a structure from the Materials Project or the Crystallography Open Database and relaxing it with the learned potential PET-OMat"}, "ground_state": {"method": "r²SCAN", "program": "dft", "energy_above_hull_meV_per_atom": 17, "magnetic_order": "none"}, "notes_on_the_results": {"notes": ["The gap of these bands, 1.26 eV, is well under HSE06's with spin–orbit coupling, 2.13, but HSE06 can overstate the gaps of such compounds, so either may be the nearer."]}, "run_times": {"this_property": ["r²SCAN single point with band energies, 7 runs (4 atoms, 100 k-points): from 5 s (bands at 2 k-points) to 17 s (bands at 320 k-points) on 4 vCPUs (Intel Xeon), summing to 70 s.", "BoltzTraP2, band interpolation and Boltzmann transport (4 atoms, 4 bands, 663 irreducible k-points): 37 s on 4 vCPUs (AMD EPYC).", "Together these used 7.1 vCPU-minutes."]}}